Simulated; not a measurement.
{"fragment": "SiHI2", "formula": "SiHI2", "covered_by": "(EtCp)*, 3 in the cell, or 1.9 a nm²", "abbreviations": {"EtCp": "ethylcyclopentadienyl, C7H9"}, "face": "CoSi(100)", "about": "Part of a network of reactions for the thermal atomic layer deposition of CoSi on itself. The slab was cut from the crystal at rev-vdW-DF2's lattice (a = 4.419 Å), and is 7.5 Å thick, with its lowest 50% of atoms held and Co and Si outermost. In rev-vdW-DF2 it had the lowest surface energy, by only 1 to 3%, of 29 endings of 6 low-index faces that aren't polar, each in its smallest cell, at chemical potentials midway between those of the film's equilibria with its two neighbouring solids. In rev-vdW-DF2's tests of this slab with Cl, CO and an adatom, a finer k-mesh than the energies' moved an energy of adsorption by up to 0.008 eV (0.5%), a wider cell (where the site was the same) by 0.005 eV (0.3%), and more held layers by 0.01 eV (0.7%), where the percentages are of those energies' mean size. The clean slab has no moment in rev-vdW-DF2, but r²SCAN+rVV10 has a magnetic state that is 20 meV an atom lower, which isn't used.", "method": "Plane-wave PAW DFT in our DFT code. rev-vdW-DF2 made the structures and vibrations, from starts that learned potentials proposed, and r²SCAN+rVV10, optB88-vdW and RPBE are single points on those structures. optB88-vdW is close kin to rev-vdW-DF2, so their agreement shows little. RPBE has no dispersion, so it binds large fragments too weakly, to the slab and to each other. A star marks what is adsorbed. Energies are electronic, with no zero-point energy unless they say so. PET-MAD ran with D3 dispersion. The slab is Co64Si64, with its lowest 64 atoms held, in a cell of 1.56 nm² by 25 Å, with a dipole correction. Its k-mesh is 2×2 shifted for structures and 2×2 shifted for energies, which are extrapolated from a Gaussian smearing of 0.2 eV. Each energy had a search for lower electronic states. rev-vdW-DF2's also tested for a magnet, and the other methods have spin only where it found one. In a bond or a structure the slab's atoms are marked (s) and the layer's (l), and z is from the slab's highest atom under the layer alone. Atoms count as bonded within 1.22 times the sum of their covalent radii plus 0.1 Å, and hollows of different stacking aren't told apart. Wavenumbers are with the slab held still, so by the reduced mass the stretch of a bond to one of its atoms is too low, by up to about half where that atom is much the lighter. The layer is held still too, so the stretch of a heavy atom's bond to one of its light atoms can be several times too low. The layer's copies are spectators, and whatever the equation names is added to them. Every structure has that same count, which stay whole on the slab but are arranged anew, and its energy is taken against the layer alone, as its own search arranged it, which needn't be the lowest way. What is added can squeeze the spectators into the rest of a small cell, which can cost more than on a wide face at this coverage. Only a metal atom that is added, bare or in a complex, may bond to spectators, and not if one of its ligands is their like. Any other bond to one counts as another species, and so as another step. Whether such a layer would form, or last at a process's temperature, isn't tested here.", "the_layer_alone_in_rev-vdW-DF2": {"copies_by_their_bonds": {"C to 1 Co (×2); C to 1 Si": 3}}, "known_errors": ["Against 9 binding energies of H, O and small molecules on Ru, Rh and Ir, derived from measurements, the mean absolute error was 0.33 eV (29% of the mean size) in rev-vdW-DF2, 0.49 (43%) in r²SCAN+rVV10, 0.33 (29%) in optB88-vdW and 0.29 (25%) in RPBE. In rev-vdW-DF2, all of them were too strong. RPBE's error is mostly that of NH₃ and two alkanes, which it binds too weakly or not at all. In rev-vdW-DF2, 7 differences between them of over 0.2 eV (0.61 on average) were 25% off, and 100% had the right sign. So rev-vdW-DF2 missed our pass mark (0.2 eV and 25%, with differences under 50% off and 85% right in sign). Trends between faces are barely tested. No measured case had a halogen, a precursor or a large ligand, or was on Mo or a compound.", "That check is of clean faces. Among spectators only two values were checked, water's binding among O on Ru and CO's barrier to burning among O on Rh (with 0.44 of a layer, against the measured 0.5), and the mean absolute error was 0.18 eV (20% of the mean size) in rev-vdW-DF2, 0.33 (37%) in r²SCAN+rVV10, 0.18 (21%) in optB88-vdW and 0.27 (30%) in RPBE. These are too few for a pass.", "A lower arrangement may exist. A fragment that is no step's reactant has seldom had such a start.", "Of 161 random states and tops on covered faces, a search twice as long from another seed found one lower by over 0.1 eV for 29 (18%), by 1.12 eV at most, and only a higher one for 25. It found one for 1 of the 2 that had none.", "In 14 random cases with no spin in the narrower cells, VASP's r²SCAN+rVV10 gave the saddles' heights over their two ends within 0.008 eV of this program's on average (1.0% of their mean size), and 0.04 eV at worst."], "search": "The learned potential PET-MAD relaxed 72 starts, and then 32 changes to the lowest. Some were set aside, as it broke up (14 starts); it bonded to a spectator (8 starts). Another learned potential relaxed the lowest again. DFT relaxed 4 of the proposed structures.", "reaction": "2 HI(g) + SiH4(g) → SiHI2* + 2.5 H2(g)", "its_energy_eV": {"covered": {"rev-vdW-DF2": -3.47, "r²SCAN+rVV10": -3.59, "optB88-vdW": -3.56, "RPBE": -2.02, "range": "1.57 eV, 50% of their mean size (0.12 eV without RPBE)", "signs": "agree"}, "clean": {"rev-vdW-DF2": -3.84, "r²SCAN+rVV10": -4.13, "optB88-vdW": -3.66, "RPBE": -2.48}}, "rise_from_the_clean_face_eV": {"rev-vdW-DF2": 0.37, "r²SCAN+rVV10": 0.54, "optB88-vdW": 0.1, "RPBE": 0.47, "range": "0.44 eV, 119% of their mean size (0.44 eV without RPBE)", "signs": "agree"}, "in_rev-vdW-DF2": {"bonded": "I to 1 Co; Si to 1 Co", "bonded_on_the_clean_face": "I to 1 Co and 1 Si; Si to 2 Co and 3 Si; H to 1 Co; I to 1 Co", "bonds_to_the_slab_Å": {"I1–Co(s)": [2.62], "Si2–Co(s)": [2.21]}, "own_bonds_Å": {"I1–Si2": 2.86, "Si2–H3": 1.5, "Si2–I4": 2.57}, "bader_charge_e": -0.22, "bader_charges_e": {"I1": -0.32, "Si2": 1.22, "H3": -0.65, "I4": -0.47}, "work_function_eV": {"the_layer_alone": 4.06, "with_it": 4.51}, "wavenumbers_cm-1": "34 45 48 64 80 101 167 227 341 636 740 2064", "to_the_nearest_spectators_Å": ["I4–H(l) 2.74", "I4–H(l) 3.14", "I4–H(l) 3.16"], "structure_Å": "I1 0.00 0.00 2.38; Si2 -1.13 -2.57 1.85; H3 0.25 -3.10 2.14; I4 -2.05 -2.92 4.23; Co(s) 0.83 0.29 -0.09; Co(s) -2.16 -2.77 -0.09; H(l) -4.11 -2.26 2.56; H(l) -3.84 -4.87 2.52; H(l) 0.42 -4.90 4.08"}, "notes": ["Some of the clean face's values are from a cell of another width."], "run_times": ["a search for a fragment's layers with the learned potential PET-MAD (288 atoms): 15,707 s on 16 vCPUs (AMD EPYC).", "anneals by molecular dynamics, and relaxations with a learned potential, and not DFT (176 atoms): 137 s on one shared H100.", "relaxations with a learned potential, and not DFT, 2 runs (176 to 180 atoms): 2 to 3 s each on one shared H100.", "rev-vdW-DF2 relaxation of a slab in our DFT code, 8 runs (176 to 180 atoms): 249 to 803 s each on 16 vCPUs (AMD EPYC, Intel Xeon).", "rev-vdW-DF2 single point on a slab in our DFT code, with a search for lower electronic states, 4 runs (176 to 180 atoms): 99 to 3,667 s each on 16 vCPUs (AMD EPYC, Intel Xeon).", "a search for a fragment's poses with the learned potential PET-MAD (132 atoms): 658 s on 16 vCPUs (AMD EPYC).", "a search for a fragment's poses among spectators with the learned potential PET-MAD (180 atoms): 1,122 s on 16 vCPUs (AMD EPYC).", "r²SCAN+rVV10 single point on a slab in our DFT code, with a search for lower electronic states, 2 runs (176 to 180 atoms): 273 to 389 s each on 16 vCPUs (AMD EPYC).", "optB88-vdW single point on a slab in our DFT code, with a search for lower electronic states, 2 runs (176 to 180 atoms): 50 to 111 s each on 16 vCPUs (AMD EPYC, Intel Xeon).", "RPBE single point on a slab in our DFT code, with a search for lower electronic states, 2 runs (176 to 180 atoms): 51 to 75 s each on 16 vCPUs (AMD EPYC, Intel Xeon).", "rev-vdW-DF2 force constants of an adsorbate by finite differences in our DFT code (180 atoms): 1,321 s on 16 vCPUs (Intel Xeon)."]}